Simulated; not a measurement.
{"formula": "Y8RhGa2", "space_group": "C2/m", "property": "Bader charges", "method": {"name": "r²SCAN, with Bader's analysis of the density", "program": "our DFT code", "known_error": "In our tests on over 100 crystals, our DFT code's and VASP's mean charges of an element differed by 0.01 e in the median, and by about 0.3 e at most, in perchlorates, where our DFT code's match a calculation with all the electrons."}, "notes": ["Sites are numbered by element in the order of the structure's list, and are given only where an element's atoms differ by 0.05 e or more.", "A Bader charge is not an oxidation state: in a salt it's usually smaller, and in an alloy it also counts how the atoms share the space.", "Our own script averages the atoms' charges, and gives any maximum of the density on a bond between two like atoms of a non-metal or metalloid to those atoms.", "Electrons between the atoms, as in an electride, count as an atom's unless the density has a maximum there."], "structure": {"cell": {"a": 18.713, "b": 4.91, "c": 6.613, "beta": 103.51}, "sites": [["Y", "4i", 0.0887, 0, 0.4546], ["Y", "4i", 0.1538, 0, 0.9864], ["Y", "4i", 0.2883, 0, 0.6709], ["Y", "4i", 0.4739, 0, 0.2115], ["Rh", "2a", 0, 0, 0], ["Ga", "4i", 0.3157, 0, 0.2456]], "relaxed_in": "r²SCAN", "starting_structure": "a calculated one from the Alexandria database"}, "values": {"mean_charges_e": {"Y": 1.0, "Rh": -3.12, "Ga": -2.44}, "charges_of_unlike_sites_e": {"Y1": 0.86, "Y2": 1.12, "Y3": 1.09, "Y4": 0.92}, "mean_basin_volumes_Å3": {"Y": 22.4, "Rh": 40.7, "Ga": 37.6}}, "ground_state": {"method": "r²SCAN", "program": "our DFT code", "energy_above_hull_meV_per_atom": 80, "magnetic_order": "none"}, "run_times": {"this_property": ["Our DFT code, r²SCAN single point with Bader charges (11 atoms, 320 k-points): 20 s on 16 vCPUs (AMD EPYC)."]}}